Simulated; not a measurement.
{"formula": "ZrRuSn", "space_group": "P-62m", "property": "Mössbauer parameters", "of": {"nucleus": "99Ru"}, "method": {"name": "r²SCAN", "program": "dft", "known_error": "In our tests its isomer shifts missed 11 measured ones by 0.06 mm/s on average, of a range of 1.9."}, "notes": ["The parameters are for atoms at rest. Velocities are for the γ ray of 89.4 keV. The coupling is eQVzz, for the excited level's tabulated quadrupole moment Q of +231 mb (Stone, IAEA, INDC(NDS)-0833, 2021). A site's number counts its element's sites in the structure's order.", "The isomer shift is against Ru metal, from the density at the nucleus by a straight line that is fitted to the measured shifts of 11 sites. Four of those are complex ions, which we calculated in salts of our own choice. We haven't compared this nucleus's calculated couplings with measured ones.", "Spin–orbit coupling is left out, which can move the gradients at and beside Sn. In our tests it moved some heavy elements' by next to nothing, and Bi's in Bi₂Se₃ by over half."], "values": {"sites": {"Ru1": {"isomer_shift_mm_per_s": -0.52, "quadrupole_coupling_mm_per_s": 1.47, "Vzz_1e21_V_per_m2": 18.9, "asymmetry": 0, "Vzz_axis": "along c"}, "Ru2": {"isomer_shift_mm_per_s": -0.24, "quadrupole_coupling_mm_per_s": 1.0, "Vzz_1e21_V_per_m2": 12.9, "asymmetry": 0, "Vzz_axis": "along c"}}, "mean_isomer_shift_mm_per_s": -0.34}, "structure": {"cell": {"a": 7.639, "c": 3.337}, "sites": [["Zr", "3f", 0.3891, 0, 0], ["Ru", "1a", 0, 0, 0], ["Ru", "2d", "1/3", "2/3", 0.5], ["Sn", "3g", 0.7195, 0, 0.5]], "relaxed_in": "r²SCAN", "starting_structure": "a calculated one from the Alexandria database"}, "ground_state": {"method": "r²SCAN", "program": "dft", "energy_above_hull_meV_per_atom": 42, "magnetic_order": "none"}, "notes_on_the_results": {"notes": ["By Löwdin's projections, Ru1's d orbitals hold 7.57 electrons, and dxy + dx²−y² − (dxz + dyz)/2 − dz² is +0.27, with z along the axis of Vzz; Ru2's d orbitals hold 7.47 electrons, and dxy + dx²−y² − (dxz + dyz)/2 − dz² is +0.16, with z along the axis of Vzz. These counts move charge from anions to cations, so they compare only between sites with like neighbours, and to about 0.03 electron. A positive imbalance makes Vzz more positive, but uneven p orbitals, which aren't counted, often outweigh it."]}, "run_times": {"this_property": ["r²SCAN single point with electric field gradients (9 atoms, 2,904 k-points): 20 s on 16 vCPUs (AMD EPYC).", "r²SCAN single point with electric field gradients (9 atoms, 1,539 k-points): 46 s on 4 vCPUs (AMD EPYC).", "r²SCAN single point (9 atoms, 735 k-points): 35 s on 4 vCPUs (AMD EPYC).", "Together these used 11 vCPU-minutes."]}}